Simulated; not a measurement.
{"formula": "CuCrTaO6", "space_group": "P4_2nm", "property": "orbital make-up of the electronic states", "method": {"name": "r²SCAN+U (U = 3 eV on Cu and 1 eV on Cr), with Löwdin's projections of the states", "program": "our DFT code", "known_error": "In our tests on eleven compounds of Cr to Ni, VASP's U, which acts on other orbitals than our DFT code's, gave the d states 1 to 9 points more of the valence edge, in one made the lowest empty state another band's, and moved the d states' centre up by up to 0.4 eV and the anion's p down by up to 0.6 in the five where those were compared, while another choice of orbitals often changes a share by 10 to 60% of itself."}, "notes": ["Our DFT code projects the states on free atoms' orbitals, made orthogonal by Löwdin's method, and our own script averages over energy, so counts and shares are approximate.", "A shell's centre is the mean energy of the middle 80% of its filled states, over all its element's atoms, and its marks are the means around their 10% and 90% points. Its count includes its share of the bonds, so a formally empty shell has one too.", "What a shell has below the lowest energy that is counted, as in the 2s bands of N, O and F, is left out, so its count can be short.", "Energies are from the valence-band top, and states are counted down to −12 eV. A shell may have gaps between its marks, so its centre is a mean and needn't be a level. Weight in a distant band can pull a mark far out, and the centre too.", "The U lowers the filled states of the shell that it acts on and raises the empty ones, so these figures depend on its size.", "The shares of the highest filled and the lowest empty state are means over any states that are degenerate with them. Those within 0.3 eV can differ, since a flatter band nearby can outweigh that state.", "The rest of the states lies in shells that aren't named, such as most elements' outer s, or in no orbital, as between the atoms. Most metals' empty p shells aren't projected on, so their neighbours' counts and shares take in part of that weight.", "These states are calculated without spin–orbit coupling, which would split Ta 5d.", "The remaining notes are on the crystal's structure and ground state.", "In our tests on ten oxides and oxychlorides of divalent Cu, the gap in r²SCAN with a U missed measured ones by 0.4 eV on average, and was from 1.0 too narrow to 0.4 too wide.", "r²SCAN+U can choose the wrong magnetic order, or give one to a crystal that really has none."], "caution": "The crystal's structure or ground state is in some doubt; see the notes after the results.", "structure": {"cell": {"a": 4.55, "c": 8.963}, "sites": [["Cu", "2a", 0, 0, 0], ["Cr", "2a", 0, 0, 0.3343], ["Ta", "2a", 0, 0, 0.6633], ["O", "4c", 0.1958, 0.1958, 0.4974], ["O", "4c", 0.1946, 0.1946, 0.1747], ["O", "4c", 0.2098, 0.2098, 0.8293]], "relaxed_in": "r²SCAN+U (U = 3 eV on Cu and 1 eV on Cr)", "starting_structure": "a calculated one from the Alexandria database"}, "values": {"filled_shells": {"Cu 3d": {"electrons_per_atom": 8.9, "centre_eV": -5.03, "lower_mark_eV": -6.8, "upper_mark_eV": -2.6}, "Cr 3d": {"electrons_per_atom": 3.9, "centre_eV": -3.34, "lower_mark_eV": -5.9, "upper_mark_eV": -0.6}, "Ta 5d": {"electrons_per_atom": 2.3, "centre_eV": -4.43, "lower_mark_eV": -6.4, "upper_mark_eV": -1.9}, "O 2p": {"electrons_per_atom": 4.9, "centre_eV": -3.23, "lower_mark_eV": -6.0, "upper_mark_eV": -1.0}}, "shares_within_0.3_eV_of_the_valence_band_top_percent": {"O 2p": 60, "Cr 3d": 32, "Cu 3d": 3, "Ta 5d": 2, "the rest": 3}, "shares_within_0.3_eV_of_the_conduction_band_bottom_percent": {"O 2p": 37, "Cu 3d": 30, "Cr 3d": 24, "Ta 5d": 3, "the rest": 6}, "shares_of_the_highest_filled_state_percent": {"O 2p": 67, "Cr 3d": 25, "Cu 3d": 5, "Ta 5d": 1, "the rest": 2}, "shares_of_the_lowest_empty_state_percent": {"Cu 3d": 58, "O 2p": 19, "Cr 3d": 10, "Ta 5d": 3, "the rest": 10}}, "ground_state": {"method": "r²SCAN+U", "program": "our DFT code", "energy_above_hull_meV_per_atom": 116, "magnetic_order": "ferrimagnetic"}, "notes_on_the_results": {"notes": ["The remaining notes are on the crystal's structure and ground state.", "The electrons with a U may settle in several states, and this is the lowest that a search found in this cell."]}, "run_times": {"this_property": ["Our DFT code, r²SCAN+U single point with density of states (18 atoms, 196 k-points, 1,008-point k-mesh for the density of states, spin-polarised): 73 s on 16 vCPUs (AMD EPYC)."]}}